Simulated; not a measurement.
{"formula": "CsCuCl2", "space_group": "R-3m", "property": "electric field gradients and quadrupole couplings", "method": {"name": "r²SCAN+rVV10", "program": "dft", "known_error": "In our tests on 74 crystals, 83 quadrupole couplings of various elements lay typically 10% from the measured ones, and within 25% four times in five, though small ones can be far off."}, "notes": ["The gradients are for atoms at rest. Vzz is the tensor's principal value of largest size. A coupling is the size of eQVzz/h, for the isotope's tabulated quadrupole moment Q (Stone, IAEA, INDC(NDS)-0833, 2021).", "The remaining notes are on the crystal's structure and ground state.", "r²SCAN binds monovalent Cu in halides too weakly against divalent Cu and the metal, by 0.3 to 0.5 eV for each Cu atom in our tests against measurement. So it makes the real CuCl, CuBr and CuI unstable, and halides with less Cu too stable.", "r²SCAN+rVV10 puts Cu's and Ag's filled d levels too high, so such a compound's gap is typically 1 to 2 eV too narrow, and can close."], "caution": "The crystal's structure or ground state is in some doubt; see the notes after the results.", "structure": {"cell": {"a": 5.43, "c": 21.145}, "sites": [["Cs", "3a", 0, 0, 0], ["Cu", "3b", 0, 0, 0.5], ["Cl", "6c", 0, 0, 0.4014]], "relaxed_in": "r²SCAN+rVV10", "starting_structure": "a calculated one from the Alexandria database"}, "values": {"sites": {"Cs": {"Vzz_1e21_V_per_m2": 6.08, "asymmetry": 0.0, "isotope": "133Cs", "quadrupole_coupling_size_MHz": 0.504, "highest_NQR_line_MHz": 0.108}, "Cu": {"Vzz_1e21_V_per_m2": -8.82, "asymmetry": 0.0, "Vzz_axis": "along c (towards a neighbouring Cl)", "isotope": "63Cu", "quadrupole_coupling_size_MHz": 46.9, "highest_NQR_line_MHz": 23.5}, "Cl": {"Vzz_1e21_V_per_m2": 10.1, "asymmetry": 0.0, "isotope": "35Cl", "quadrupole_coupling_size_MHz": 20.0, "highest_NQR_line_MHz": 9.99}}}, "ground_state": {"method": "r²SCAN+rVV10", "program": "dft", "energy_above_hull_meV_per_atom": 145, "magnetic_order": "none"}, "notes_on_the_results": {"notes": ["By Löwdin's projections, Cu's d orbitals hold 9.79 electrons, and dxy + dx²−y² − (dxz + dyz)/2 − dz² is +0.19, with z along the axis of Vzz. These counts move charge from anions to cations, so they compare only between sites with like neighbours, and to about 0.03 electron. A positive imbalance makes Vzz more positive, but uneven p orbitals, which aren't counted, often outweigh it.", "The remaining notes are on the crystal's structure and ground state.", "Another structure of this formula, one built by analogy with a form of CsAgCl₂, in space group Cmcm, lies 112 meV per atom below the crystal."]}, "run_times": {"this_property": ["r²SCAN+rVV10 single point with electric field gradients (4 atoms, 245 k-points): 13 s on 4 vCPUs (Intel Xeon).", "r²SCAN+rVV10 single point (4 atoms, 245 k-points): 12 s on 4 vCPUs (AMD EPYC).", "Together these used 1.7 vCPU-minutes."]}}